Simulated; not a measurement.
{"material": "amorphous Si₀.₈Sc₀.₂O₁.₉ on GaN", "family": "amorphous insulators on GaN and silicon carbide", "design": {"channel": "GaN", "host": "Si", "guest": "Sc", "share": 0.2, "nitrogen": 0}, "what": "one periodic stack of amorphous Si₀.₈Sc₀.₂O₁.₉ and GaN(0001), with two interfaces", "formula": "Ga120Sc8H18N120O85Si32", "method": "Quenched from the melt with the learned potential PET-MAD, and partly relaxed in r²SCAN with the channel's inner planes held. The barriers use this stack's line-up, HSE06 edges for the channel, and dielectric-dependent PBE0 edges for the vibrating glass. The channel is two mirrored halves, whose backs are capped with hydrogen and face each other across a gap.", "check_against_measurements": {"summary": "Barriers for holes were compared with 18 photoemission values from three groups, mostly of simple oxides on GaN. A change of insulator within one group's values was 0.63 eV off, against 1.03 eV for predicting no change, but among the metal oxides alone it was hardly better than predicting no change. Barriers for electrons failed the same check (1.6 eV off, no better than no change), and oxynitrides, the interface's own dipole and the other properties are unchecked.", "properties": {"barrier for holes": {"bar": "missed, with an error in a change of 0.63 eV, where 0.5 was allowed and predicting no change gives 1.03", "least_change_taken_as_resolved": "0.65 eV"}}, "failed": {"barrier for electrons": "an error in a change of 1.63 eV, against a bar of 0.50 and 1.60 for predicting no change"}}, "known_limit": "Against 12 measured cases on GaN and SiC, ten of this method's conduction edges were within about 0.8 eV, as often high as low. MgO's was about 3 eV too low, and that of an oxide of Al and Ti 1.5 eV too high. So a change in the barrier for electrons between insulators was no better than predicting none.", "caveats": ["By our own rule, a cell is partly crystallised if its cations' strongest Bragg peak is over half a perfect crystal's. Glassy ones have 0.15 to 0.4 of it, and some lie between.", "The hybrid's gaps of these glasses can miss those of real films by about 2 eV either way. Silica's is 9.9 eV against a measured 8.9 (Afanas'ev and Stesmans, 2000), and MgO's barriers on GaN are 2.3 eV for holes and 0.1 for electrons, against a measured 1.2 and 2.8 (Supardan and colleagues, 2019)."], "against_photoemission": "This very pair wasn't compared. In the check's SiO₂ on GaN, the barrier for holes is within 0.1 eV of the median of 2 series of measurements (whose values span 1.2 eV). This design may miss by another amount.", "quench_ps": 13.8, "partly_crystallised": false, "strongest_bragg_peak_of_the_cations": 0.18, "barriers_ev": {"electrons": 4.303, "holes": 1.596}, "r2scan_gap_at_one_k_point_ev": 0.826, "largest_force_left_ev_angstrom": 0.207, "structure_from_learned_potential": {"lattice_angstrom": [[9.567, 5.524, 0.0], [-9.567, 5.524, 0.0], [0.0, 0.0, 46.971]], "sites_fractional": [["Ga", 0.0004, 0.5057, 0.5987], ["Ga", 0.1814, 0.8402, 0.5958], ["Ga", 0.9961, 0.9991, 0.5984], ["Ga", 0.1637, 0.3272, 0.5971], ["Ga", 0.331, 0.6589, 0.5958], ["Ga", 0.338, 0.1707, 0.5966], ["Ga", 0.5037, 0.5027, 0.6002], ["Ga", 0.6644, 0.8307, 0.5954], ["Ga", 0.4828, 0.9878, 0.5943], ["Ga", 0.6709, 0.3357, 0.5999], ["Ga", 0.8271, 0.6622, 0.5984], ["Ga", 0.8265, 0.1613, 0.5964], ["N", 0.1696, 0.6674, 0.5841], ["N", 0.3303, 0.006, 0.5796], ["N", 0.1653, 0.1619, 0.584], ["N", 0.3315, 0.4959, 0.5836], ["N", 0.4941, 0.8264, 0.5833], ["N", 0.507, 0.3392, 0.585], ["N", 0.6639, 0.6659, 0.583], ["N", 0.8317, 0.0001, 0.5823], ["N", 0.6569, 0.1597, 0.5851], ["N", 0.8349, 0.498, 0.5837], ["N", 0.0031, 0.8312, 0.5868], ["N", 0.9956, 0.3332, 0.5859], ["Ga", 0.1668, 0.6664, 0.5418], ["Ga", 0.3326, 0.0011, 0.5399], ["Ga", 0.1666, 0.1655, 0.5423], ["Ga", 0.334, 0.4993, 0.5421], ["Ga", 0.4996, 0.8322, 0.5414], ["Ga", 0.5019, 0.335, 0.543], ["Ga", 0.6657, 0.6655, 0.542], ["Ga", 0.8334, 0.0001, 0.5415], ["Ga", 0.6654, 0.1668, 0.5425], ["Ga", 0.8333, 0.4994, 0.5425], ["Ga", 0.9999, 0.8329, 0.5431], ["Ga", 0.9997, 0.3339, 0.5428], ["N", 0.0, 0.5, 0.5284], ["N", 0.1667, 0.8333, 0.5284], ["N", 0.0, 0.0, 0.5284], ["N", 0.1667, 0.3333, 0.5284], ["N", 0.3333, 0.6667, 0.5284], ["N", 0.3333, 0.1667, 0.5284], ["N", 0.5, 0.5, 0.5284], ["N", 0.6667, 0.8333, 0.5284], ["N", 0.5, 0.0, 0.5284], ["N", 0.6667, 0.3333, 0.5284], ["N", 0.8333, 0.6667, 0.5284], ["N", 0.8333, 0.1667, 0.5284], ["Ga", 0.0, 0.5, 0.4868], ["Ga", 0.1667, 0.8333, 0.4868], ["Ga", 0.0, 0.0, 0.4868], ["Ga", 0.1667, 0.3333, 0.4868], ["Ga", 0.3333, 0.6667, 0.4868], ["Ga", 0.3333, 0.1667, 0.4868], ["Ga", 0.5, 0.5, 0.4868], ["Ga", 0.6667, 0.8333, 0.4868], ["Ga", 0.5, 0.0, 0.4868], ["Ga", 0.6667, 0.3333, 0.4868], ["Ga", 0.8333, 0.6667, 0.4868], ["Ga", 0.8333, 0.1667, 0.4868], ["N", 0.1667, 0.6667, 0.4731], ["N", 0.3333, 1.0, 0.4731], ["N", 0.1667, 0.1667, 0.4731], ["N", 0.3333, 0.5, 0.4731], ["N", 0.5, 0.8333, 0.4731], ["N", 0.5, 0.3333, 0.4731], ["N", 0.6667, 0.6667, 0.4731], ["N", 0.8333, 1.0, 0.4731], ["N", 0.6667, 0.1667, 0.4731], ["N", 0.8333, 0.5, 0.4731], ["N", 0.0, 0.8333, 0.4731], ["N", 1.0, 0.3333, 0.4731], ["Ga", 0.1667, 0.6667, 0.4315], ["Ga", 0.3333, 1.0, 0.4315], ["Ga", 0.1667, 0.1667, 0.4315], ["Ga", 0.3333, 0.5, 0.4315], ["Ga", 0.5, 0.8333, 0.4315], ["Ga", 0.5, 0.3333, 0.4315], ["Ga", 0.6667, 0.6667, 0.4315], ["Ga", 0.8333, 1.0, 0.4315], ["Ga", 0.6667, 0.1667, 0.4315], ["Ga", 0.8333, 0.5, 0.4315], ["Ga", 0.0, 0.8333, 0.4315], ["Ga", 1.0, 0.3333, 0.4315], ["N", 0.0, 0.5, 0.4178], ["N", 0.1667, 0.8333, 0.4178], ["N", 0.0, 0.0, 0.4178], ["N", 0.1667, 0.3333, 0.4178], ["N", 0.3333, 0.6667, 0.4178], ["N", 0.3333, 0.1667, 0.4178], ["N", 0.5, 0.5, 0.4178], ["N", 0.6667, 0.8333, 0.4178], ["N", 0.5, 0.0, 0.4178], ["N", 0.6667, 0.3333, 0.4178], ["N", 0.8333, 0.6667, 0.4178], ["N", 0.8333, 0.1667, 0.4178], ["Ga", 0.0, 0.5, 0.3762], ["Ga", 0.1667, 0.8333, 0.3762], ["Ga", 0.0, 0.0, 0.3762], ["Ga", 0.1667, 0.3333, 0.3762], ["Ga", 0.3333, 0.6667, 0.3762], ["Ga", 0.3333, 0.1667, 0.3762], ["Ga", 0.5, 0.5, 0.3762], ["Ga", 0.6667, 0.8333, 0.3762], ["Ga", 0.5, 0.0, 0.3762], ["Ga", 0.6667, 0.3333, 0.3762], ["Ga", 0.8333, 0.6667, 0.3762], ["Ga", 0.8333, 0.1667, 0.3762], ["N", 0.1667, 0.6667, 0.3625], ["N", 0.3333, 1.0, 0.3625], ["N", 0.1667, 0.1667, 0.3625], ["N", 0.3333, 0.5, 0.3625], ["N", 0.5, 0.8333, 0.3625], ["N", 0.5, 0.3333, 0.3625], ["N", 0.6667, 0.6667, 0.3625], ["N", 0.8333, 1.0, 0.3625], ["N", 0.6667, 0.1667, 0.3625], ["N", 0.8333, 0.5, 0.3625], ["N", 0.0, 0.8333, 0.3625], ["N", 1.0, 0.3333, 0.3625], ["H", 0.3333, 1.0, 0.3408], ["H", 0.1667, 0.1667, 0.3408], ["H", 0.3333, 0.5, 0.3408], ["H", 0.5, 0.8333, 0.3408], ["H", 0.6667, 0.6667, 0.3408], ["H", 0.6667, 0.1667, 0.3408], ["H", 0.8333, 0.5, 0.3408], ["H", 0.0, 0.8333, 0.3408], ["H", 1.0, 0.3333, 0.3408], ["Ga", 0.0009, 0.5049, 0.0053], ["Ga", 0.1829, 0.8439, 0.0014], ["Ga", 0.0025, 0.0031, 0.9985], ["Ga", 0.1754, 0.3398, 0.9972], ["Ga", 0.3447, 0.6738, 0.0013], ["Ga", 0.352, 0.1799, 0.0025], ["Ga", 0.5047, 0.5086, 0.0019], ["Ga", 0.6647, 0.8498, 0.0005], ["Ga", 0.489, 0.0001, 0.0007], ["Ga", 0.6713, 0.3411, 0.9963], ["Ga", 0.8317, 0.6777, 0.0013], ["Ga", 0.8347, 0.1652, 0.9956], ["N", 0.1715, 0.6691, 0.0127], ["N", 0.3342, 0.009, 0.0181], ["N", 0.1738, 0.1723, 0.0112], ["N", 0.3328, 0.5016, 0.0145], ["N", 0.4992, 0.8431, 0.0161], ["N", 0.516, 0.3462, 0.0155], ["N", 0.6665, 0.6815, 0.0141], ["N", 0.8416, 0.0092, 0.014], ["N", 0.6694, 0.1716, 0.0098], ["N", 0.8358, 0.5078, 0.0136], ["N", 0.0083, 0.8379, 0.0121], ["N", 0.0023, 0.3354, 0.0104], ["Ga", 0.1689, 0.6682, 0.0557], ["Ga", 0.3341, 0.0011, 0.0575], ["Ga", 0.1677, 0.1671, 0.0542], ["Ga", 0.3329, 0.4995, 0.0554], ["Ga", 0.5005, 0.8349, 0.0563], ["Ga", 0.5027, 0.3346, 0.0559], ["Ga", 0.6659, 0.6689, 0.0555], ["Ga", 0.8344, 0.0013, 0.055], ["Ga", 0.6672, 0.1676, 0.0535], ["Ga", 0.8313, 0.5, 0.0556], ["Ga", 0.0016, 0.8347, 0.0547], ["Ga", 0.0001, 0.3312, 0.0546], ["N", 0.0, 0.5, 0.0689], ["N", 0.1667, 0.8333, 0.0689], ["N", 0.0, 0.0, 0.0689], ["N", 0.1667, 0.3333, 0.0689], ["N", 0.3333, 0.6667, 0.0689], ["N", 0.3333, 0.1667, 0.0689], ["N", 0.5, 0.5, 0.0689], ["N", 0.6667, 0.8333, 0.0689], ["N", 0.5, 0.0, 0.0689], ["N", 0.6667, 0.3333, 0.0689], ["N", 0.8333, 0.6667, 0.0689], ["N", 0.8333, 0.1667, 0.0689], ["Ga", 0.0, 0.5, 0.1106], ["Ga", 0.1667, 0.8333, 0.1106], ["Ga", 0.0, 0.0, 0.1106], ["Ga", 0.1667, 0.3333, 0.1106], ["Ga", 0.3333, 0.6667, 0.1106], ["Ga", 0.3333, 0.1667, 0.1106], ["Ga", 0.5, 0.5, 0.1106], ["Ga", 0.6667, 0.8333, 0.1106], ["Ga", 0.5, 0.0, 0.1106], ["Ga", 0.6667, 0.3333, 0.1106], ["Ga", 0.8333, 0.6667, 0.1106], ["Ga", 0.8333, 0.1667, 0.1106], ["N", 0.1667, 0.6667, 0.1242], ["N", 0.3333, 1.0, 0.1242], ["N", 0.1667, 0.1667, 0.1242], ["N", 0.3333, 0.5, 0.1242], ["N", 0.5, 0.8333, 0.1242], ["N", 0.5, 0.3333, 0.1242], ["N", 0.6667, 0.6667, 0.1242], ["N", 0.8333, 1.0, 0.1242], ["N", 0.6667, 0.1667, 0.1242], ["N", 0.8333, 0.5, 0.1242], ["N", 0.0, 0.8333, 0.1242], ["N", 1.0, 0.3333, 0.1242], ["Ga", 0.1667, 0.6667, 0.1659], ["Ga", 0.3333, 1.0, 0.1659], ["Ga", 0.1667, 0.1667, 0.1659], ["Ga", 0.3333, 0.5, 0.1659], ["Ga", 0.5, 0.8333, 0.1659], ["Ga", 0.5, 0.3333, 0.1659], ["Ga", 0.6667, 0.6667, 0.1659], ["Ga", 0.8333, 1.0, 0.1659], ["Ga", 0.6667, 0.1667, 0.1659], ["Ga", 0.8333, 0.5, 0.1659], ["Ga", 0.0, 0.8333, 0.1659], ["Ga", 1.0, 0.3333, 0.1659], ["N", 0.0, 0.5, 0.1795], ["N", 0.1667, 0.8333, 0.1795], ["N", 0.0, 0.0, 0.1795], ["N", 0.1667, 0.3333, 0.1795], ["N", 0.3333, 0.6667, 0.1795], ["N", 0.3333, 0.1667, 0.1795], ["N", 0.5, 0.5, 0.1795], ["N", 0.6667, 0.8333, 0.1795], ["N", 0.5, 0.0, 0.1795], ["N", 0.6667, 0.3333, 0.1795], ["N", 0.8333, 0.6667, 0.1795], ["N", 0.8333, 0.1667, 0.1795], ["Ga", 0.0, 0.5, 0.2212], ["Ga", 0.1667, 0.8333, 0.2212], ["Ga", 0.0, 0.0, 0.2212], ["Ga", 0.1667, 0.3333, 0.2212], ["Ga", 0.3333, 0.6667, 0.2212], ["Ga", 0.3333, 0.1667, 0.2212], ["Ga", 0.5, 0.5, 0.2212], ["Ga", 0.6667, 0.8333, 0.2212], ["Ga", 0.5, 0.0, 0.2212], ["Ga", 0.6667, 0.3333, 0.2212], ["Ga", 0.8333, 0.6667, 0.2212], ["Ga", 0.8333, 0.1667, 0.2212], ["N", 0.1667, 0.6667, 0.2348], ["N", 0.3333, 1.0, 0.2348], ["N", 0.1667, 0.1667, 0.2348], ["N", 0.3333, 0.5, 0.2348], ["N", 0.5, 0.8333, 0.2348], ["N", 0.5, 0.3333, 0.2348], ["N", 0.6667, 0.6667, 0.2348], ["N", 0.8333, 1.0, 0.2348], ["N", 0.6667, 0.1667, 0.2348], ["N", 0.8333, 0.5, 0.2348], ["N", 0.0, 0.8333, 0.2348], ["N", 1.0, 0.3333, 0.2348], ["H", 0.3333, 1.0, 0.2565], ["H", 0.1667, 0.1667, 0.2565], ["H", 0.3333, 0.5, 0.2565], ["H", 0.5, 0.8333, 0.2565], ["H", 0.6667, 0.6667, 0.2565], ["H", 0.6667, 0.1667, 0.2565], ["H", 0.8333, 0.5, 0.2565], ["H", 0.0, 0.8333, 0.2565], ["H", 1.0, 0.3333, 0.2565], ["Si", 0.6375, 0.4283, 0.7252], ["O", 0.885, 0.2309, 0.8886], ["Si", 0.0364, 0.9869, 0.9337], ["O", 0.0162, 0.2557, 0.8392], ["Si", 0.1452, 0.583, 0.6608], ["O", 0.6486, 0.6698, 0.8147], ["O", 0.9473, 0.9968, 0.6358], ["Sc", 0.5371, 0.2151, 0.785], ["O", 0.4373, 0.1575, 0.9696], ["O", 0.3854, 0.5858, 0.8466], ["O", 0.0536, 0.4392, 0.6782], ["O", 0.3306, 0.7372, 0.7893], ["Si", 0.6523, 0.8201, 0.8975], ["Si", 0.746, 0.0369, 0.9411], ["Si", 0.1442, 0.823, 0.6885], ["Si", 0.657, 0.5401, 0.8856], ["Si", 0.3286, 0.385, 0.7738], ["O", 0.4084, 0.024, 0.7938], ["Si", 0.7996, 0.4701, 0.8335], ["O", 0.9798, 0.857, 0.9114], ["O", 0.7186, 0.1352, 0.7746], ["O", 0.2414, 0.6609, 0.9311], ["O", 0.3159, 0.888, 0.9703], ["O", 0.7569, 0.5966, 0.6329], ["O", 0.0761, 0.1249, 0.9142], ["O", 0.3943, 0.534, 0.9242], ["O", 0.349, 0.899, 0.6263], ["O", 0.6532, 0.0985, 0.9253], ["O", 0.9808, 0.8388, 0.7986], ["O", 0.9894, 0.7473, 0.6761], ["O", 0.7769, 0.6545, 0.964], ["O", 0.3884, 0.017, 0.9205], ["Si", 0.7484, 0.0036, 0.7705], ["O", 0.4794, 0.8855, 0.8283], ["Si", 0.5957, 0.9715, 0.8519], ["O", 0.7877, 0.232, 0.6867], ["O", 0.6911, 0.5481, 0.7486], ["O", 0.2806, 0.3005, 0.8458], ["Si", 0.393, 0.6726, 0.9343], ["O", 0.4406, 0.5454, 0.7791], ["Sc", 0.8426, 0.5589, 0.6639], ["O", 0.6551, 0.8782, 0.8661], ["O", 0.9931, 0.8049, 0.855], ["Si", 0.0752, 0.8512, 0.8849], ["O", 0.2009, 0.7115, 0.6828], ["O", 0.1757, 0.9992, 0.95], ["O", 0.7392, 0.4583, 0.6983], ["O", 0.9003, 0.0272, 0.7808], ["O", 0.8612, 0.3781, 0.8478], ["O", 0.7444, 0.5151, 0.9131], ["Si", 0.8769, 0.2427, 0.8538], ["Si", 0.1287, 0.0119, 0.7289], ["O", 0.1947, 0.3353, 0.7949], ["Si", 0.3043, 0.4379, 0.6515], ["O", 0.2075, 0.0053, 0.8815], ["O", 0.7743, 0.0297, 0.7337], ["O", 0.7345, 0.3266, 0.6376], ["Sc", 0.4889, 0.7052, 0.8066], ["Si", 0.3311, 0.0209, 0.9513], ["O", 0.7712, 0.9443, 0.9177], ["O", 0.155, 0.8839, 0.7206], ["O", 0.1971, 0.827, 0.8225], ["O", 0.4881, 0.4442, 0.8786], ["Si", 0.9567, 0.3167, 0.6992], ["Sc", 0.2589, 0.1967, 0.8891], ["O", 0.0311, 0.5737, 0.637], ["O", 0.7885, 0.1184, 0.638], ["O", 0.7849, 0.9572, 0.6817], ["Si", 0.5315, 0.0907, 0.9032], ["O", 0.9928, 0.1921, 0.7], ["Si", 0.3456, 0.8668, 0.8063], ["O", 0.2002, 0.3509, 0.957], ["Si", 0.3827, 0.0272, 0.6493], ["Sc", 0.7399, 0.2111, 0.736], ["O", 0.2204, 0.379, 0.8879], ["Si", 0.3596, 0.3967, 0.9431], ["Si", 0.1447, 0.2481, 0.824], ["O", 0.8763, 0.1882, 0.9525], ["O", 0.5086, 0.7903, 0.9135], ["Si", 0.0881, 0.6244, 0.9208], ["O", 0.6251, 0.8591, 0.7795], ["O", 0.6623, 0.8453, 0.6338], ["O", 0.4319, 0.6931, 0.9674], ["O", 0.662, 0.957, 0.9693], ["O", 0.5085, 0.0016, 0.8754], ["O", 0.6057, 0.2534, 0.8957], ["O", 0.6106, 0.2813, 0.7429], ["Si", 0.7074, 0.1915, 0.656], ["O", 0.3856, 0.1566, 0.6332], ["O", 0.4841, 0.382, 0.7121], ["Si", 0.024, 0.9954, 0.7893], ["O", 0.9316, 0.6032, 0.8189], ["O", 0.987, 0.6352, 0.9456], ["O", 0.173, 0.3132, 0.6353], ["O", 0.4538, 0.4871, 0.6375], ["O", 0.9316, 0.3561, 0.7302], ["O", 0.7341, 0.1115, 0.841], ["Si", 0.8128, 0.5582, 0.9452], ["Si", 0.8002, 0.9693, 0.6478], ["O", 0.4785, 0.442, 0.9663], ["O", 0.6803, 0.6919, 0.8944], ["O", 0.3538, 0.273, 0.9246], ["O", 0.1342, 0.0401, 0.7628], ["O", 0.2358, 0.1525, 0.7115], ["O", 0.2917, 0.3987, 0.6849], ["O", 0.7555, 0.3968, 0.9581], ["O", 0.7403, 0.5244, 0.8594], ["O", 0.105, 0.7254, 0.8947], ["O", 0.0023, 0.4569, 0.9153], ["Sc", 0.784, 0.3181, 0.9157], ["O", 0.2691, 0.3617, 0.7414], ["Si", 0.353, 0.4546, 0.8644], ["Si", 0.0306, 0.7704, 0.8235], ["Si", 0.8817, 0.0315, 0.7092], ["O", 0.6774, 0.3868, 0.8099], ["O", 0.9678, 0.9598, 0.7193], ["O", 0.9439, 0.9755, 0.9611], ["Si", 0.3197, 0.3232, 0.7122], ["Sc", 0.0636, 0.3033, 0.9156], ["O", 0.4252, 0.3131, 0.7811], ["Sc", 0.6213, 0.534, 0.7881], ["O", 0.5432, 0.0795, 0.6608], ["O", 0.1001, 0.0884, 0.8173], ["O", 0.2764, 0.5781, 0.645], ["O", 0.2614, 0.9642, 0.6722]]}, "structure_after_r2scan": {"lattice_angstrom": [[9.567, 5.524, 0.0], [-9.567, 5.524, 0.0], [0.0, 0.0, 46.971]], "sites_fractional": [["Ga", 1.0, 0.5015, 0.5987], ["Ga", 0.1809, 0.8372, 0.5957], ["Ga", 0.9958, 0.9965, 0.5987], ["Ga", 0.1639, 0.3244, 0.597], ["Ga", 0.3313, 0.6574, 0.5964], ["Ga", 0.3375, 0.167, 0.5971], ["Ga", 0.5043, 0.4994, 0.6007], ["Ga", 0.6639, 0.8278, 0.595], ["Ga", 0.4828, 0.9855, 0.5944], ["Ga", 0.672, 0.3344, 0.6005], ["Ga", 0.8263, 0.658, 0.5985], ["Ga", 0.8262, 0.1582, 0.5967], ["N", 0.1691, 0.6643, 0.5841], ["N", 0.3307, 0.0035, 0.5797], ["N", 0.1654, 0.1588, 0.584], ["N", 0.3318, 0.4944, 0.5838], ["N", 0.4939, 0.8247, 0.5831], ["N", 0.5066, 0.3356, 0.5853], ["N", 0.6633, 0.6626, 0.5829], ["N", 0.8318, 0.998, 0.5823], ["N", 0.6574, 0.1576, 0.5853], ["N", 0.8354, 0.4949, 0.5836], ["N", 0.0022, 0.8283, 0.5868], ["N", 0.9953, 0.3297, 0.5857], ["Ga", 0.1669, 0.6661, 0.542], ["Ga", 0.3328, 0.0012, 0.54], ["Ga", 0.1667, 0.165, 0.5425], ["Ga", 0.3342, 0.4994, 0.5424], ["Ga", 0.4993, 0.8319, 0.5415], ["Ga", 0.5019, 0.3347, 0.5433], ["Ga", 0.6656, 0.6651, 0.5421], ["Ga", 0.8337, 0.0002, 0.5415], ["Ga", 0.6654, 0.1666, 0.5427], ["Ga", 0.8333, 0.4991, 0.5425], ["Ga", 0.9999, 0.8327, 0.5433], ["Ga", 0.9995, 0.3334, 0.5429], ["N", 0.0, 0.5, 0.5284], ["N", 0.1667, 0.8333, 0.5284], ["N", 0.0, 0.0, 0.5284], ["N", 0.1667, 0.3333, 0.5284], ["N", 0.3333, 0.6667, 0.5284], ["N", 0.3333, 0.1667, 0.5284], ["N", 0.5, 0.5, 0.5284], ["N", 0.6667, 0.8333, 0.5284], ["N", 0.5, 0.0, 0.5284], ["N", 0.6667, 0.3333, 0.5284], ["N", 0.8333, 0.6667, 0.5284], ["N", 0.8333, 0.1667, 0.5284], ["Ga", 0.0, 0.5, 0.4868], ["Ga", 0.1667, 0.8333, 0.4868], ["Ga", 0.0, 0.0, 0.4868], ["Ga", 0.1667, 0.3333, 0.4868], ["Ga", 0.3333, 0.6667, 0.4868], ["Ga", 0.3333, 0.1667, 0.4868], ["Ga", 0.5, 0.5, 0.4868], ["Ga", 0.6667, 0.8333, 0.4868], ["Ga", 0.5, 0.0, 0.4868], ["Ga", 0.6667, 0.3333, 0.4868], ["Ga", 0.8333, 0.6667, 0.4868], ["Ga", 0.8333, 0.1667, 0.4868], ["N", 0.1667, 0.6667, 0.4731], ["N", 0.3333, 1.0, 0.4731], ["N", 0.1667, 0.1667, 0.4731], ["N", 0.3333, 0.5, 0.4731], ["N", 0.5, 0.8333, 0.4731], ["N", 0.5, 0.3333, 0.4731], ["N", 0.6667, 0.6667, 0.4731], ["N", 0.8333, 1.0, 0.4731], ["N", 0.6667, 0.1667, 0.4731], ["N", 0.8333, 0.5, 0.4731], ["N", 0.0, 0.8333, 0.4731], ["N", 1.0, 0.3333, 0.4731], ["Ga", 0.1667, 0.6667, 0.4315], ["Ga", 0.3333, 1.0, 0.4315], ["Ga", 0.1667, 0.1667, 0.4315], ["Ga", 0.3333, 0.5, 0.4315], ["Ga", 0.5, 0.8333, 0.4315], ["Ga", 0.5, 0.3333, 0.4315], ["Ga", 0.6667, 0.6667, 0.4315], ["Ga", 0.8333, 1.0, 0.4315], ["Ga", 0.6667, 0.1667, 0.4315], ["Ga", 0.8333, 0.5, 0.4315], ["Ga", 0.0, 0.8333, 0.4315], ["Ga", 1.0, 0.3333, 0.4315], ["N", 0.0, 0.5, 0.4178], ["N", 0.1667, 0.8333, 0.4178], ["N", 0.0, 0.0, 0.4178], ["N", 0.1667, 0.3333, 0.4178], ["N", 0.3333, 0.6667, 0.4178], ["N", 0.3333, 0.1667, 0.4178], ["N", 0.5, 0.5, 0.4178], ["N", 0.6667, 0.8333, 0.4178], ["N", 0.5, 0.0, 0.4178], ["N", 0.6667, 0.3333, 0.4178], ["N", 0.8333, 0.6667, 0.4178], ["N", 0.8333, 0.1667, 0.4178], ["Ga", 0.0, 0.5, 0.3762], ["Ga", 0.1667, 0.8333, 0.3762], ["Ga", 0.0, 0.0, 0.3762], ["Ga", 0.1667, 0.3333, 0.3762], ["Ga", 0.3333, 0.6667, 0.3762], ["Ga", 0.3333, 0.1667, 0.3762], ["Ga", 0.5, 0.5, 0.3762], ["Ga", 0.6667, 0.8333, 0.3762], ["Ga", 0.5, 0.0, 0.3762], ["Ga", 0.6667, 0.3333, 0.3762], ["Ga", 0.8333, 0.6667, 0.3762], ["Ga", 0.8333, 0.1667, 0.3762], ["N", 0.1667, 0.6667, 0.3625], ["N", 0.3333, 1.0, 0.3625], ["N", 0.1667, 0.1667, 0.3625], ["N", 0.3333, 0.5, 0.3625], ["N", 0.5, 0.8333, 0.3625], ["N", 0.5, 0.3333, 0.3625], ["N", 0.6667, 0.6667, 0.3625], ["N", 0.8333, 1.0, 0.3625], ["N", 0.6667, 0.1667, 0.3625], ["N", 0.8333, 0.5, 0.3625], ["N", 0.0, 0.8333, 0.3625], ["N", 1.0, 0.3333, 0.3625], ["H", 0.3333, 1.0, 0.3408], ["H", 0.1667, 0.1667, 0.3408], ["H", 0.3333, 0.5, 0.3408], ["H", 0.5, 0.8333, 0.3408], ["H", 0.6667, 0.6667, 0.3408], ["H", 0.6667, 0.1667, 0.3408], ["H", 0.8333, 0.5, 0.3408], ["H", 0.0, 0.8333, 0.3408], ["H", 1.0, 0.3333, 0.3408], ["Ga", 0.9997, 0.5019, 0.0052], ["Ga", 0.1739, 0.8357, 0.0019], ["Ga", 0.9989, 0.9986, 0.998], ["Ga", 0.1744, 0.3359, 0.9965], ["Ga", 0.3402, 0.6717, 0.0016], ["Ga", 0.3521, 0.1749, 0.0007], ["Ga", 0.4993, 0.4994, 0.0016], ["Ga", 0.6589, 0.8471, 0.9997], ["Ga", 0.497, 0.0084, 0.0003], ["Ga", 0.6739, 0.3388, 0.9967], ["Ga", 0.8266, 0.6726, 0.0001], ["Ga", 0.8351, 0.1636, 0.9951], ["N", 0.1683, 0.6646, 0.014], ["N", 0.332, 0.0023, 0.0173], ["N", 0.1727, 0.1676, 0.0106], ["N", 0.3305, 0.4986, 0.0144], ["N", 0.4959, 0.8424, 0.0158], ["N", 0.5155, 0.3388, 0.0155], ["N", 0.6608, 0.6762, 0.0132], ["N", 0.8372, 0.0049, 0.0133], ["N", 0.6741, 0.1729, 0.0109], ["N", 0.8351, 0.5062, 0.0135], ["N", 0.0013, 0.8329, 0.0123], ["N", 0.0022, 0.3327, 0.0103], ["Ga", 0.1684, 0.6676, 0.056], ["Ga", 0.3341, 0.0007, 0.0569], ["Ga", 0.168, 0.1667, 0.0537], ["Ga", 0.3325, 0.4991, 0.0552], ["Ga", 0.5001, 0.8352, 0.056], ["Ga", 0.5024, 0.3334, 0.0558], ["Ga", 0.6651, 0.6686, 0.0549], ["Ga", 0.8337, 0.0009, 0.0545], ["Ga", 0.668, 0.168, 0.0537], ["Ga", 0.8312, 0.5002, 0.0554], ["Ga", 0.0004, 0.834, 0.0546], ["Ga", 0.0002, 0.3309, 0.0544], ["N", 0.0, 0.5, 0.0689], ["N", 0.1667, 0.8333, 0.0689], ["N", 0.0, 0.0, 0.0689], ["N", 0.1667, 0.3333, 0.0689], ["N", 0.3333, 0.6667, 0.0689], ["N", 0.3333, 0.1667, 0.0689], ["N", 0.5, 0.5, 0.0689], ["N", 0.6667, 0.8333, 0.0689], ["N", 0.5, 0.0, 0.0689], ["N", 0.6667, 0.3333, 0.0689], ["N", 0.8333, 0.6667, 0.0689], ["N", 0.8333, 0.1667, 0.0689], ["Ga", 0.0, 0.5, 0.1106], ["Ga", 0.1667, 0.8333, 0.1106], ["Ga", 0.0, 0.0, 0.1106], ["Ga", 0.1667, 0.3333, 0.1106], ["Ga", 0.3333, 0.6667, 0.1106], ["Ga", 0.3333, 0.1667, 0.1106], ["Ga", 0.5, 0.5, 0.1106], ["Ga", 0.6667, 0.8333, 0.1106], ["Ga", 0.5, 0.0, 0.1106], ["Ga", 0.6667, 0.3333, 0.1106], ["Ga", 0.8333, 0.6667, 0.1106], ["Ga", 0.8333, 0.1667, 0.1106], ["N", 0.1667, 0.6667, 0.1242], ["N", 0.3333, 1.0, 0.1242], ["N", 0.1667, 0.1667, 0.1242], ["N", 0.3333, 0.5, 0.1242], ["N", 0.5, 0.8333, 0.1242], ["N", 0.5, 0.3333, 0.1242], ["N", 0.6667, 0.6667, 0.1242], ["N", 0.8333, 1.0, 0.1242], ["N", 0.6667, 0.1667, 0.1242], ["N", 0.8333, 0.5, 0.1242], ["N", 0.0, 0.8333, 0.1242], ["N", 1.0, 0.3333, 0.1242], ["Ga", 0.1667, 0.6667, 0.1659], ["Ga", 0.3333, 1.0, 0.1659], ["Ga", 0.1667, 0.1667, 0.1659], ["Ga", 0.3333, 0.5, 0.1659], ["Ga", 0.5, 0.8333, 0.1659], ["Ga", 0.5, 0.3333, 0.1659], ["Ga", 0.6667, 0.6667, 0.1659], ["Ga", 0.8333, 1.0, 0.1659], ["Ga", 0.6667, 0.1667, 0.1659], ["Ga", 0.8333, 0.5, 0.1659], ["Ga", 0.0, 0.8333, 0.1659], ["Ga", 1.0, 0.3333, 0.1659], ["N", 0.0, 0.5, 0.1795], ["N", 0.1667, 0.8333, 0.1795], ["N", 0.0, 0.0, 0.1795], ["N", 0.1667, 0.3333, 0.1795], ["N", 0.3333, 0.6667, 0.1795], ["N", 0.3333, 0.1667, 0.1795], ["N", 0.5, 0.5, 0.1795], ["N", 0.6667, 0.8333, 0.1795], ["N", 0.5, 0.0, 0.1795], ["N", 0.6667, 0.3333, 0.1795], ["N", 0.8333, 0.6667, 0.1795], ["N", 0.8333, 0.1667, 0.1795], ["Ga", 0.0, 0.5, 0.2212], ["Ga", 0.1667, 0.8333, 0.2212], ["Ga", 0.0, 0.0, 0.2212], ["Ga", 0.1667, 0.3333, 0.2212], ["Ga", 0.3333, 0.6667, 0.2212], ["Ga", 0.3333, 0.1667, 0.2212], ["Ga", 0.5, 0.5, 0.2212], ["Ga", 0.6667, 0.8333, 0.2212], ["Ga", 0.5, 0.0, 0.2212], ["Ga", 0.6667, 0.3333, 0.2212], ["Ga", 0.8333, 0.6667, 0.2212], ["Ga", 0.8333, 0.1667, 0.2212], ["N", 0.1667, 0.6667, 0.2348], ["N", 0.3333, 1.0, 0.2348], ["N", 0.1667, 0.1667, 0.2348], ["N", 0.3333, 0.5, 0.2348], ["N", 0.5, 0.8333, 0.2348], ["N", 0.5, 0.3333, 0.2348], ["N", 0.6667, 0.6667, 0.2348], ["N", 0.8333, 1.0, 0.2348], ["N", 0.6667, 0.1667, 0.2348], ["N", 0.8333, 0.5, 0.2348], ["N", 0.0, 0.8333, 0.2348], ["N", 1.0, 0.3333, 0.2348], ["H", 0.3333, 1.0, 0.2565], ["H", 0.1667, 0.1667, 0.2565], ["H", 0.3333, 0.5, 0.2565], ["H", 0.5, 0.8333, 0.2565], ["H", 0.6667, 0.6667, 0.2565], ["H", 0.6667, 0.1667, 0.2565], ["H", 0.8333, 0.5, 0.2565], ["H", 0.0, 0.8333, 0.2565], ["H", 1.0, 0.3333, 0.2565], ["Si", 0.6287, 0.414, 0.7252], ["O", 0.8675, 0.2076, 0.8873], ["Si", 0.029, 0.9817, 0.9334], ["O", 0.9979, 0.249, 0.8367], ["Si", 0.1392, 0.5669, 0.6613], ["O", 0.6262, 0.6516, 0.8148], ["O", 0.943, 0.9879, 0.6359], ["Sc", 0.5245, 0.2015, 0.785], ["O", 0.4357, 0.1182, 0.9699], ["O", 0.3612, 0.5727, 0.8453], ["O", 0.0498, 0.4204, 0.6776], ["O", 0.3119, 0.723, 0.7882], ["Si", 0.6359, 0.8074, 0.8977], ["Si", 0.7292, 0.0323, 0.9406], ["Si", 0.1385, 0.8082, 0.6885], ["Si", 0.6376, 0.529, 0.8852], ["Si", 0.3148, 0.3672, 0.7729], ["O", 0.3958, 0.0104, 0.7938], ["Si", 0.7821, 0.4558, 0.8344], ["O", 0.9756, 0.8484, 0.9122], ["O", 0.7126, 0.1195, 0.7753], ["O", 0.2188, 0.6202, 0.9306], ["O", 0.257, 0.8481, 0.9673], ["O", 0.7495, 0.5823, 0.6321], ["O", 0.0602, 0.1144, 0.9129], ["O", 0.3987, 0.5225, 0.9265], ["O", 0.3473, 0.8919, 0.626], ["O", 0.6437, 0.0979, 0.9234], ["O", 0.9665, 0.8183, 0.7999], ["O", 0.9875, 0.7393, 0.6743], ["O", 0.7584, 0.6325, 0.9636], ["O", 0.3713, 0.9848, 0.9206], ["Si", 0.734, 0.9833, 0.77], ["O", 0.4653, 0.8682, 0.8274], ["Si", 0.5806, 0.9525, 0.851], ["O", 0.7846, 0.2214, 0.6872], ["O", 0.6728, 0.5362, 0.7476], ["O", 0.2569, 0.2882, 0.8456], ["Si", 0.3787, 0.6534, 0.9343], ["O", 0.4231, 0.5286, 0.7779], ["Sc", 0.8353, 0.5497, 0.6643], ["O", 0.641, 0.8617, 0.8659], ["O", 0.9827, 0.7891, 0.8562], ["Si", 0.0694, 0.8415, 0.8855], ["O", 0.1901, 0.6926, 0.6837], ["O", 0.1779, 0.0178, 0.9488], ["O", 0.7341, 0.4473, 0.6987], ["O", 0.8827, 0.0013, 0.7807], ["O", 0.8267, 0.3543, 0.852], ["O", 0.7228, 0.4956, 0.9124], ["Si", 0.8577, 0.2235, 0.8529], ["Si", 0.1131, 0.9892, 0.7292], ["O", 0.1784, 0.3163, 0.7934], ["Si", 0.3001, 0.4245, 0.6518], ["O", 0.1999, 0.9962, 0.8814], ["O", 0.7659, 0.0172, 0.7336], ["O", 0.7342, 0.3198, 0.6381], ["Sc", 0.4695, 0.6886, 0.8052], ["Si", 0.3104, 0.9938, 0.9507], ["O", 0.7509, 0.9326, 0.9183], ["O", 0.1413, 0.8625, 0.7208], ["O", 0.1863, 0.8139, 0.8234], ["O", 0.4698, 0.4361, 0.8772], ["Si", 0.9537, 0.3012, 0.6994], ["Sc", 0.246, 0.1869, 0.888], ["O", 0.0278, 0.5607, 0.6372], ["O", 0.7861, 0.1106, 0.6381], ["O", 0.7755, 0.9422, 0.6815], ["Si", 0.5096, 0.0712, 0.9023], ["O", 0.9854, 0.1735, 0.6997], ["Si", 0.3311, 0.8519, 0.8058], ["O", 0.1828, 0.3365, 0.9556], ["Si", 0.3799, 0.0172, 0.6497], ["Sc", 0.7417, 0.2043, 0.7377], ["O", 0.2083, 0.374, 0.8889], ["Si", 0.3414, 0.3751, 0.9429], ["Si", 0.1252, 0.2334, 0.8229], ["O", 0.8666, 0.175, 0.9528], ["O", 0.4881, 0.772, 0.9127], ["Si", 0.0733, 0.6064, 0.92], ["O", 0.6059, 0.8399, 0.7774], ["O", 0.659, 0.8374, 0.6333], ["O", 0.4188, 0.6854, 0.9671], ["O", 0.6424, 0.9544, 0.9691], ["O", 0.4951, 0.9828, 0.8748], ["O", 0.5694, 0.2305, 0.8932], ["O", 0.611, 0.2733, 0.744], ["Si", 0.706, 0.1841, 0.6564], ["O", 0.3764, 0.144, 0.6339], ["O", 0.473, 0.3507, 0.7115], ["Si", 0.0076, 0.9736, 0.7897], ["O", 0.9234, 0.5839, 0.8213], ["O", 0.9701, 0.6154, 0.9445], ["O", 0.1692, 0.3031, 0.6348], ["O", 0.4495, 0.4752, 0.6376], ["O", 0.9343, 0.3442, 0.7304], ["O", 0.7181, 0.0922, 0.8395], ["Si", 0.7962, 0.5373, 0.9446], ["Si", 0.7956, 0.9603, 0.6478], ["O", 0.4375, 0.3928, 0.9697], ["O", 0.6673, 0.6806, 0.8954], ["O", 0.3452, 0.2611, 0.923], ["O", 0.118, 0.0166, 0.7632], ["O", 0.2206, 0.1283, 0.7115], ["O", 0.2856, 0.3782, 0.6847], ["O", 0.7397, 0.3794, 0.9577], ["O", 0.722, 0.5133, 0.8593], ["O", 0.1051, 0.7205, 0.8957], ["O", 0.9789, 0.4423, 0.9114], ["Sc", 0.7635, 0.3106, 0.9066], ["O", 0.259, 0.3408, 0.7404], ["Si", 0.3324, 0.4445, 0.8636], ["Si", 0.0198, 0.753, 0.8248], ["Si", 0.8712, 0.0143, 0.7093], ["O", 0.6659, 0.3757, 0.8097], ["O", 0.9525, 0.9375, 0.7195], ["O", 0.9344, 0.9607, 0.9611], ["Si", 0.3098, 0.2989, 0.7117], ["Sc", 0.0452, 0.291, 0.9154], ["O", 0.4119, 0.2974, 0.781], ["Sc", 0.605, 0.5212, 0.7879], ["O", 0.5417, 0.0722, 0.6605], ["O", 0.0803, 0.0724, 0.8174], ["O", 0.273, 0.5656, 0.6459], ["O", 0.2629, 0.9493, 0.6735]]}, "definitions": "The barrier for holes is the channel's valence edge less the insulator's, and that for electrons is the insulator's conduction edge less the channel's. By our own rule, the glass's valence edge passes over one filled level for every 20 anions, which in oxides usually puts it 0.2 to 0.7 eV under the highest, and with nitrogen can put it further. Its conduction edge passes over up to as many empty levels that are spread over fewer than ten atoms.", "run_times": ["r²SCAN and HSE06 on the channel's crystal (4 atoms): 11 s on 16 vCPUs (Intel Xeon).", "melt, quench and vibrations of the glass with PET-MAD, 6 runs (116 atoms): 1,742 to 3,213 s each on 4 vCPUs (AMD EPYC, Intel Xeon).", "r²SCAN relaxation of the glass in the DFT code, 6 runs (116 atoms): 104 to 599 s each on 16 vCPUs (AMD EPYC, Intel Xeon).", "levels of the glass in the DFT code, once with HSE06 and twice with dielectric-dependent PBE0, 6 runs (116 atoms): 260 to 508 s each on 16 vCPUs (AMD EPYC, Intel Xeon).", "melt and quench of the insulator on the channel with PET-MAD, 10 runs (293 atoms): 1,412 to 2,044 s each on 16 vCPUs (AMD EPYC).", "r²SCAN relaxation of the stack in the DFT code, 10 runs (383 atoms): 265 to 794 s each on 16 vCPUs (AMD EPYC, Intel Xeon)."]}